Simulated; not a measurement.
{"fragment": "SiHBr2", "formula": "SiHBr2", "face": "Mo(110)", "about": "Part of a network of reactions for the thermal atomic layer deposition of Mo on itself. The slab was cut from the crystal at rev-vdW-DF2's lattice (a = 3.149 Å), and is 6.7 Å thick, with its lowest 50% of atoms held. In rev-vdW-DF2's tests of this slab with Cl, CO and an adatom, a finer k-mesh than the energies' moved an energy of adsorption by up to 0.03 eV (1.5%), a wider cell (where the site was the same) by 0.02 eV (0.8%), and more held layers by 0.02 eV (0.9%), where the percentages are of those energies' mean size. ", "method": "Plane-wave PAW DFT. rev-vdW-DF2 made the structures and vibrations, from starts that learned potentials proposed, and r²SCAN+rVV10, optB88-vdW and RPBE are single points on those structures. optB88-vdW is close kin to rev-vdW-DF2, so their agreement shows little, and RPBE has no dispersion, so it binds large fragments too weakly. A star marks what is adsorbed. Each fragment is alone in its cell on a clean face, where a film that grows is crowded and rough. Energies are electronic, with no zero-point energy unless they say so. The slab is Mo64, with its lowest 32 atoms held, in a cell of 1.12 nm² by 22.5 Å, with a dipole correction. Its k-mesh is 2×2 shifted for structures and 3×3 for energies, which are extrapolated from a Gaussian smearing of 0.2 eV. Each energy had a search for lower electronic states. rev-vdW-DF2's also tested for a magnet, and the other methods have spin only where it found one. Free molecules and solids were relaxed in rev-vdW-DF2 too, in cells and meshes of their own, and each method has one cutoff for them and the slab. Atoms count as bonded within 1.22 times the sum of their covalent radii plus 0.1 Å, and hollows of different stacking aren't told apart. Wavenumbers are with the slab held still, so by the reduced mass the stretch of a bond to one of its atoms is too low, by up to about half where that atom is much the lighter.", "search": "The learned potential PET-MAD relaxed 112 starts, which were made by docking it at random sites. Another learned potential relaxed 144 more starts. DFT relaxed 4 of the proposed structures.", "known_errors": ["Against 9 binding energies of H, O and small molecules on Ru, Rh and Ir, derived from measurements, the mean absolute error was 0.33 eV (29% of the mean size) in rev-vdW-DF2, 0.49 (43%) in r²SCAN+rVV10, 0.33 (29%) in optB88-vdW and 0.29 (25%) in RPBE. In rev-vdW-DF2, all of them were too strong. RPBE's error is mostly that of NH₃ and two alkanes, which it binds too weakly or not at all. In rev-vdW-DF2, 7 differences between them of over 0.2 eV (0.61 on average) were 25% off, and 100% had the right sign. So rev-vdW-DF2 missed our pass mark (0.2 eV and 25%, with differences under 50% off and 85% right in sign). Trends between faces are barely tested. No measured case had a halogen, a precursor or a large ligand, or was on Mo or a compound.", "A random 75 early fragments were searched again, about three times as hard and from another seed. In rev-vdW-DF2 that found a state over 0.1 eV lower (3% of a mean formation energy) in 6 of them, by at most 0.8 eV. The larger ones among them had had about 50 to 65 starts on PET-MAD, where later ones have 112."], "first_starts_that_became_something_else_on_PET-MAD": {"SiBr* + Br* + H*": 37, "SiH* + 2 Br*": 34, "SiHBr* + Br*": 21, "2 Br* + H* + Si*": 20}, "formation_energy_eV": {"reaction": "2 HBr(g) + SiH4(g) → SiHBr2* + 2.5 H2(g)", "rev-vdW-DF2": -3.57, "r²SCAN+rVV10": -3.87, "optB88-vdW": -3.51, "RPBE": -2.45, "range": "1.42 eV, 42% of their mean size (0.36 eV without RPBE)", "signs": "agree"}, "in_rev-vdW-DF2": {"bonded": "Br to 1 Mo (×2); Si to 3 Mo; H to 1 Mo", "bonds_to_the_slab_Å": {"Br1–Mo(s)": [2.96], "Si2–Mo(s)": [2.44, 2.53, 2.53], "H3–Mo(s)": [1.93], "Br4–Mo(s)": [2.97]}, "own_bonds_Å": {"Br1–Si2": 2.32, "Si2–H3": 1.66, "Si2–Br4": 2.32}, "bader_charge_e": -0.57, "bader_charges_e": {"Br1": -0.58, "Si2": 1.13, "H3": -0.54, "Br4": -0.58}, "work_function_eV": {"clean": 4.84, "with_it": 4.65}, "d_band_centre_of_the_bonded_atoms_when_clean_eV": -0.21, "largest_move_of_a_slab_atom_Å": 0.15, "wavenumbers_cm-1": "14 39 40 66 87 138 212 376 382 533 970 1399", "structure_Å": "Br1 0.00 0.00 3.00; Si2 -0.56 -1.91 1.82; H3 0.79 -2.86 1.99; Br4 -2.17 -3.07 3.01; Mo(s) -0.18 -0.14 0.05; Mo(s) -2.10 -2.85 0.05; Mo(s) 0.83 -2.89 0.06"}, "doubts": ["Some of these results are doubtful; see the notes after them."], "notes_on_the_results": {"doubts": ["In DFT 3 of its 4 starts didn't stay whole, and the lowest of those became SiH* + 2 Br*, so this minimum may be a high and short-lived one, whose energy is no guide to how strongly the face binds it."]}, "run_times": ["a search for a fragment's poses with the learned potential PET-MAD (68 atoms): 195 s on 16 vCPUs (AMD EPYC).", "relaxations with a learned potential, and not DFT (68 atoms): 16 s on one shared H100.", "rev-vdW-DF2 relaxation of a slab, 5 runs (64 to 68 atoms): 29 to 131 s each on 16 vCPUs (AMD EPYC, Intel Xeon).", "rev-vdW-DF2 single point on a slab, with a search for lower electronic states, 3 runs (64 to 68 atoms): 19 to 245 s each on 16 vCPUs (AMD EPYC).", "r²SCAN+rVV10 single point on a slab, with a search for lower electronic states, 2 runs (64 to 68 atoms): 112 to 123 s each on 16 vCPUs (AMD EPYC).", "optB88-vdW single point on a slab, with a search for lower electronic states, 2 runs (64 to 68 atoms): 35 to 37 s each on 16 vCPUs (AMD EPYC).", "RPBE single point on a slab, with a search for lower electronic states, 2 runs (64 to 68 atoms): 32 to 33 s each on 16 vCPUs (AMD EPYC).", "rev-vdW-DF2 force constants of an adsorbate by finite differences in the DFT code (68 atoms): 1,412 s on 16 vCPUs (Intel Xeon)."]}